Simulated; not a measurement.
{"formula": "LaYTeO6", "space_group": "P-31c", "property": "Bader charges", "method": {"name": "r²SCAN, with Bader's analysis of the density", "program": "our DFT code", "known_error": "In our tests on over 100 crystals, our DFT code's and VASP's mean charges of an element differed by 0.01 e in the median, and by about 0.3 e at most, in perchlorates, where our DFT code's match a calculation with all the electrons."}, "notes": ["A Bader charge is not an oxidation state: in a salt it's usually smaller, and in an alloy it also counts how the atoms share the space.", "Our own script averages the atoms' charges, and gives any maximum of the density on a bond between two like atoms of a non-metal or metalloid to those atoms.", "The values leave out spin–orbit coupling.", "The remaining notes are on the crystal's structure and ground state.", "The gap in r²SCAN is typically 20 to 30% too narrow, by our tests."], "values": {"mean_charges_e": {"La": 2.29, "Y": 2.26, "Te": 3.43, "O": -1.33}, "mean_basin_volumes_Å3": {"La": 19.7, "Y": 12.7, "Te": 8.5, "O": 15.6}}, "structure": {"cell": {"a": 5.582, "c": 9.959}, "sites": [["La", "2b", 0, 0, 0], ["Y", "2c", "1/3", "2/3", 0.25], ["Te", "2d", "2/3", "1/3", 0.25], ["O", "12i", 0.0439, 0.3835, 0.6406]], "relaxed_in": "r²SCAN", "starting_structure": "a calculated one from the Alexandria database"}, "ground_state": {"method": "r²SCAN", "program": "our DFT code", "energy_above_hull_meV_per_atom": 81, "magnetic_order": "none"}, "run_times": {"this_property": ["Our DFT code, r²SCAN single point with Bader charges (18 atoms, 196 k-points): 29 s on 4 vCPUs (AMD EPYC)."]}}